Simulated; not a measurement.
{"material": "amorphous Si₅₉Y₃₄Al₇ oxide", "family": "silicate, aluminate and oxynitride glasses", "design": {"Al": 7, "Mg": 0, "Sr": 0, "La": 0, "Y": 34, "Sc": 0, "Ta": 0, "Ti": 0, "nitrogen": 0}, "nominal_atomic_percent": {"Si": 21.11, "Y": 12.16, "Al": 2.5, "O": 64.22}, "method": "A learned potential (a NEP fitted to r²SCAN) cooled 16 melts of about 399 atoms from 3858 K at 7 K/ps in LAMMPS. Anions were kept from pairing in the melts, and any percentage of N in the name is of the anions. The densities and neighbours are the potential's, at 300 K, over the 16 that stayed amorphous. The mean coordination counts the anions around a cation, which lie within 2.4 Å of Al, 2.1 Å of Si and 3 Å of Y. The neighbours are counted in the same way. The rest are means over small cells, which the potential quenched faster. r²SCAN in the DFT code relaxed the atoms without spin, in a cell whose volume the potential had set, and HSE06 was run on the result. A gap lies between a cell's highest filled and lowest empty levels at Γ, so tail and defect states count. The formation energy is from the elements' crystals and O₂ and N₂ molecules, with no correction. The quench is many orders of magnitude faster than any real melt's, and the glass has no hydrogen or pores, so a deposited film may be denser or lighter. This composition may crystallise or unmix when it is really melted.", "check_against_measurements": {"summary": "This method's density was compared with 56 measurements on bulk silicate, aluminate and oxynitride glasses, of which 23 were new after the potential's last refit. It was 4% low on average and 11% low at worst, in the only glass with Ta, and a change between two glasses was off by 3.7% (root mean square). Only one glass had Ti, and every one with nitrogen also had Mg, Sr, Sc, Y or La. The number density is the same quantity over the known mean mass, so it has the same errors. No deposited film was compared, and nor was any gap, formation energy or coordination number.", "properties": {"density": {"bar": "met", "least_change_taken_as_resolved": "8%"}, "number density": {"bar": "met", "least_change_taken_as_resolved": "8%"}}}, "density_g_per_cm3": {"mean": 3.312, "standard_error": 0.012}, "atoms_per_nm3": {"mean": 72.019, "standard_error": 0.253}, "mean_coordination": {"mean": 4.867, "standard_error": 0.011}, "formation_energy_ev_per_atom": {"mean": -3.23, "standard_error": 0.003}, "r2scan_gap_ev": {"mean": 4.762, "standard_error": 0.032}, "hse06_gap_ev": {"mean": 5.859, "standard_error": 0.026}, "each_glass_density_g_per_cm3": [3.321, 3.333, 3.362, 3.322, 3.245, 3.343, 3.366, 3.256, 3.303, 3.254, 3.315, 3.248, 3.342, 3.409, 3.292, 3.282], "neighbours": {"Al": {"O": {"number": 4.138, "distance_angstrom": 1.781}}, "Si": {"O": {"number": 4.004, "distance_angstrom": 1.633}}, "Y": {"O": {"number": 6.514, "distance_angstrom": 2.369}}}, "small_cells": {"asked": 6, "relaxed": 6, "with_hse06": 6, "whose_relaxation_ended_early": 0, "with_crystalline_order": 0}, "run_times": ["a learned potential's quench at 7 K/ps in LAMMPS, 4 melts to a run, 4 runs (397 to 402 atoms): 3,444 to 3,635 s each on 4 vCPUs (AMD EPYC).", "a learned potential's quench of 6 small cells in LAMMPS (81 atoms): 241 s on 4 vCPUs (AMD EPYC).", "r²SCAN relaxation, 6 runs (81 atoms): 20 to 49 s each on 16 vCPUs (AMD EPYC, Intel Xeon).", "r²SCAN single point, 6 runs (81 atoms): 6 to 11 s each on 16 vCPUs (AMD EPYC, Intel Xeon).", "HSE06 single point, 6 runs (81 atoms): 11 to 45 s each on 16 vCPUs (AMD EPYC, Intel Xeon)."]}